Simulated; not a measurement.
{"formula": "RbFe(SeO4)2", "space_group": "P321", "property": "refractive index and optical absorption", "method": {"name": "r²SCAN+U by independent particles, moved to HSE06's gap, without excitons, local fields, phonons or spin–orbit coupling", "program": "dft", "known_error": "We have no test on magnets, and in our tests on 54 other crystals with direct gaps over 1.2 eV, it missed the refractive index measured below the gap by 3% on average."}, "notes": ["In a magnet one shift for all transitions is crude, and those within an ion's own shell, which colour many such crystals, are missing.", "The onsets share the error of HSE06's gap. In our tests on 44 magnetic insulators of 3d metals, HSE06 missed the measured gap, mostly an edge of absorption, by 0.7 eV on average, and was usually too wide.", "The remaining notes are on the crystal's structure and ground state.", "A real form can lie above another if it is made at high pressure or temperature. DFT can also misrank two forms, as r²SCAN puts rutile above anatase, and hcp Co above bcc.", "In our tests on oxides, the gap in r²SCAN with a U missed measured ones by 0.5 eV on average, and was about as often too wide as too narrow.", "r²SCAN+U can choose the wrong magnetic order, or give one to a crystal that really has none."], "caution": "The crystal's structure or ground state is in some doubt; see the notes after the results.", "values": {"refractive_index_at_long_wavelengths": 1.75, "electronic_permittivity": 3.05, "refractive_index_at_589_nm": 1.79, "refractive_index_at_589_nm_by_polarisation": {"across c": 1.78, "along c": 1.81}, "birefringence_at_long_wavelengths": 0.026, "birefringence_at_589_nm": 0.033, "abbe_number": 22, "onset_of_direct_absorption_at_1_per_μm_eV": 3.69, "onset_above_band_gap_eV": 0.1, "onset_of_direct_absorption_at_10_per_μm_eV": 4.23, "direct_absorption_at_589_nm_per_μm": 0, "efficiency_of_an_ideal_solar_cell_0.5_μm_thick_by_direct_absorption_percent": 0.6}, "structure": {"cell": {"a": 5.11, "c": 8.518}, "sites": [["Rb", "1a", 0, 0, 0], ["Fe", "1b", 0, 0, 0.5], ["Se", "2d", "1/3", "2/3", 0.2847], ["O", "2d", "1/3", "2/3", 0.095], ["O", "6g", 0.0699, 0.7384, 0.3478]], "relaxed_in": "r²SCAN+U (U = 2.5 eV on Fe)", "starting_structure": "a calculated one from the Materials Project"}, "ground_state": {"method": "r²SCAN+U", "program": "dft", "energy_above_hull_meV_per_atom": 48, "magnetic_order": "ferromagnetic", "kind_of_order_is_decided_in_this_method": false}, "notes_on_the_results": {"notes": ["Every transition is moved up by 1.11 eV, which makes the least direct gap 3.68 eV, as in HSE06. The band gap in HSE06 is 3.59 eV, and without a phonon or the flip of a spin nothing is absorbed between the two.", "The transition across r²SCAN+U's least direct gap, at M, is forbidden or nearly so: its Kane energy 2|p|²/m is under 0.01 eV. No transition at that point up to 3.0 eV higher has a mean Kane energy of 1 eV.", "The polarisations' onsets lie close together: their spread, from where one reaches 1 per μm to where all do, is 0.02 eV.", "Up to 11 eV, the mean ε₂, smoothed, has 6 peaks, of which the lowest in energy and the most prominent are 1.9 at 4.5 eV, 2.0 at 5.1 eV, 2.1 at 5.8 eV and 3.6 at 10.3 eV.", "The remaining notes are on the crystal's structure and ground state.", "The crystal lies 48 meV per atom above another structure of this formula, one from Alexandria in space group R-3.", "The magnetic order is undecided, since the lowest states are too close to rank with confidence."]}, "run_times": {"this_property": ["HSE06 single point with band energies (12 atoms, 48 k-points, bands at 6 k-points, spin-polarised): 40 s on 16 vCPUs (AMD EPYC).", "r²SCAN+U single point with independent-particle optics, 2 runs (12 atoms, 288 k-points, spin-polarised): 1.9 min (1 k-point for the optics, 26 empty bands) and 11 min (45 empty bands) on 4 vCPUs (AMD EPYC).", "Together these used 64 vCPU-minutes."]}}